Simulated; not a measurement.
{"formula": "RbPaCl6", "space_group": "R-3m", "property": "band gap", "method": {"name": "HSE06, without phonons or spin–orbit coupling, but for the values that name the coupling", "program": "dft", "known_error": "In our three tests on gaps that end in an empty f level, HSE06 without spin–orbit coupling lay 0 to 1.1 eV above the measured optical gap."}, "notes": ["The change that spin–orbit coupling makes to the gap is from HSE06 made self-consistent with it.", "Coordinates of k are in the reciprocal axes of the conventional cell.", "The remaining notes are on the crystal's structure and ground state.", "Few compounds of Pa have been made, so a missing competing phase is likelier than usual."], "caution": "The crystal's structure or ground state is in some doubt; see the notes after the results.", "structure": {"cell": {"a": 9.724, "c": 9.093}, "sites": [["Rb", "3a", 0, 0, 0], ["Pa", "3b", 0, 0, 0.5], ["Cl", "18h", 0.1221, 0.8779, 0.6655]], "relaxed_in": "r²SCAN+rVV10", "starting_structure": "a calculated one from the Alexandria database"}, "values": {"band_gap_eV": 3.93, "gap_type": "indirect", "valence_top_at": "Γ", "conduction_bottom_at": "zone-boundary point k = (0, 1, 0.5)", "least_direct_gap_eV": 3.97, "least_direct_gap_at": "Γ", "band_gap_with_spin_orbit_eV": 3.76, "gap_type_with_spin_orbit": "direct, or nearly so", "least_direct_gap_with_spin_orbit_eV": 3.76}, "ground_state": {"method": "r²SCAN+rVV10", "program": "dft", "energy_above_hull_meV_per_atom": 14, "band_gap_eV": 2.61, "band_gap_with_spin_orbit_eV": 2.47, "magnetic_order": "none"}, "notes_on_the_results": {"notes": ["The remaining notes are on the crystal's structure and ground state.", "The crystal's relaxation began in space group C2/m with 8 atoms in the primitive cell, and ended within 0.03 Å of the higher symmetry of space group R-3m.", "The crystal's strongest bonds, judged by their lengths, formed layers before its relaxation, and now form a three-dimensional network.", "The crystal lies 14 meV per atom above another structure of this formula, one from our own calculations in space group R-3."]}, "run_times": {"this_property": ["HSE06 single point with band energies, 2 runs (8 atoms): 23 s (18 k-points, bands at 1 k-point) and 62 s (48 k-points, bands at 3 k-points) on 16 vCPUs (AMD EPYC).", "HSE06+SOC single point with band energies (8 atoms, 18 k-points, bands at 1 k-point): 2.1 min on 16 vCPUs (AMD EPYC).", "Together these used 56 vCPU-minutes."]}}